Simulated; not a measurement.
{"formula": "Bi2O2S", "space_group": "I4/mmm", "property": "point defect", "of": {"defect": "S vacancy"}, "method": {"name": "HSE06 supercell at one k-point, with the atoms held where r²SCAN left them after a search in PBEsol, and corrected for its size", "program": "VASP 6.6.1, with our DFT code for the band gap and the permittivities, and pydefect 0.10.1 for the correction", "known_error": "Seven anion vacancies' levels were 0.5 eV from measured ones on average."}, "notes": ["A shallow level's depth isn't the hybrid's own, since the model takes its mass and permittivity from the study in r²SCAN.", "The remaining notes are on the crystal's structure and ground state.", "Without spin–orbit coupling, the gap in r²SCAN of a compound of Pb, Bi or Po can be far wider than the real one, as it is in PbTe and Bi₂Te₃.", "With spin–orbit coupling a gap in r²SCAN is usually too narrow, so it needn't be nearer the real one than the gap without."], "caution": "Some of these results are doubtful; see the notes after them.", "structure": {"cell": {"a": 3.839, "c": 12.029}, "sites": [["Bi", "4e", 0, 0, 0.356], ["O", "4d", 0, 0.5, 0.25], ["S", "2a", 0, 0, 0]], "relaxed_in": "r²SCAN", "starting_structure": "a calculated one from the Alexandria database"}, "values": {"host_band_gap_eV": 1.55, "stable_charges": [2, 1, 0], "further_charges_may_be_stable": true, "transition_levels": [{"charges": "+2/+1", "above_valence_band_eV": 1.55, "below_conduction_band_eV": 0.0, "kind": "shallow donor"}, {"charges": "+1/0", "above_valence_band_eV": 1.55, "below_conduction_band_eV": 0.0, "kind": "shallow donor"}]}, "ground_state": {"method": "r²SCAN", "program": "our DFT code", "energy_above_hull_meV_per_atom": 0, "magnetic_order": "none"}, "notes_on_the_results": {"notes": ["By its imaginary polar vibration the perfect crystal would distort at 0 K, and these numbers are for the undistorted form.", "Charges from +2 to 0 were calculated, in a supercell of 60 atoms whose images lie 10.9 Å apart. There, at one mean-value k-point, away from Γ, VASP relaxed five defect structures with PBEsol, and then, with r²SCAN, the best at each charge that the defect held. A relaxation stops, often at its first step in the second functional, once it is predicted to gain under 4 meV more in the first or 8 meV in the second, and that gain is counted. One that runs out of steps may have up to 50 meV left. The size correction (after Kumagai and Oba) uses a static permittivity taken as over 200. In our DFT code's perturbation theory with r²SCAN a polar vibration is imaginary, at 36i cm⁻¹, so the crystal has no static permittivity of its own, and that vibration is taken as real and very soft.", "VASP then ran HSE06 on two of the defect's structures and on the perfect cell, with the atoms held. Those are the states that were stable in r²SCAN or might become so, and the hybrid hasn't tested any other charge. The valence-band top is the perfect cell's highest level, moved by r²SCAN's step from its k-point to the true top, and the gap of 1.6 eV is HSE06's by our DFT code. These values leave out spin–orbit coupling, which narrows the ground state's gap by 0.27 eV.", "As the Fermi level rises through the gap, the defect's charge goes from +2 to +1, then 0. (+2/+1) is shallow: no deeper state of its electron was found, and a hydrogen-like model with a calculated band mass of 0.22 free-electron masses binds it by under 0.01 eV. (+1/0) is shallow: no deeper state of its electron was found, and a hydrogen-like model with a calculated band mass of 0.22 free-electron masses binds it by under 0.01 eV. No negative state was found to be stable in the gap.", "Counting from the valence-band top, the study from r²SCAN's energies, in the same gap, has (+2/+1) shallow, under 0.01 eV from the conduction-band bottom by a hydrogen-like model; (+1/0) shallow, under 0.01 eV from the conduction-band bottom by a hydrogen-like model.", "At a charge of +2, its 8 nearest Bi (at first 3.22 Å away) move about 0.1 Å outwards, its 8 nearest O (at first 3.57 Å away) move by under 0.05 Å on average, and its 4 nearest S (at first 3.84 Å away) move about 0.05 Å inwards.", "No run was made at a negative charge, since the search stops where PBEsol shows no level of the defect's own for more electrons, so such a state isn't ruled out.", "Another form of this crystal is 3 meV per atom lower, so this one may be unstable to a distortion that this supercell can't hold."]}, "run_times": {"this_property": ["Our DFT code, r²SCAN single point, 2 runs (5 atoms): 5 s (100 k-points) and 6 s (400 k-points) on 4 vCPUs (AMD EPYC).", "Our DFT code, HSE06 single point with band energies (5 atoms, 147 k-points, bands at 6 k-points): 42 s on 16 vCPUs (AMD EPYC).", "Our DFT code, r²SCAN single point with band energies (5 atoms, 243 k-points, bands at 4 k-points): 6 s on 4 vCPUs (AMD EPYC).", "Our DFT code, r²SCAN DFPT Γ-point phonons, permittivity and Born charges with their ground state (5 atoms, 147 k-points, 784-point k-mesh for the density and further k-points of its own for the field's response): 39 s on 4 vCPUs (AMD EPYC).", "Our DFT code, r²SCAN DFPT Γ-point phonons with their ground state (5 atoms, 800 k-points): 16 s on 16 vCPUs (AMD EPYC).", "pydefect, finite-size charge corrections, 7 runs: 2 to 3 s each on 4 vCPUs (AMD EPYC), summing to 17 s.", "Its runs, timed or not, include those on the perfect crystal, and the semilocal search for the defect's structures."]}}